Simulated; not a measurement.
{"formula": "LiErP4O12", "space_group": "C2/c", "property": "orbital make-up of the electronic states", "method": {"name": "r²SCAN, with Löwdin's projections of the states", "program": "our DFT code", "known_error": "In our tests on 61 crystals, our DFT code and VASP agreed within 0.05 eV on a centre and 1 point on a share nine times in ten, but another choice of orbitals often changes a share by 10 to 60% of itself, and typically moves a centre by 0.1 eV, or by 0.3 for an early metal's d and 0.7 for a metal's p."}, "notes": ["Our DFT code projects the states on free atoms' orbitals, made orthogonal by Löwdin's method, and our own script averages over energy, so counts and shares are approximate.", "A shell's centre is the mean energy of the middle 80% of its filled states, over all its element's atoms, and its marks are the means around their 10% and 90% points. Its count includes its share of the bonds, so a formally empty shell has one too.", "What a shell has below the lowest energy that is counted, as in the 2s bands of N, O and F, is left out, so its count can be short.", "Energies are from the valence-band top, and states are counted down to −12 eV. A shell may have gaps between its marks, so its centre is a mean and needn't be a level. Weight in a distant band can pull a mark far out, and the centre too.", "The shares of the highest filled and the lowest empty state are means over any states that are degenerate with them. Those within 0.3 eV can differ, since a flatter band nearby can outweigh that state.", "The d shell of Er is wide enough to take in part of the neighbours' states, so its weight in the filled states can be too high.", "The remaining notes are on the crystal's structure and ground state.", "Er is calculated as trivalent, with its 4f electrons held in the core, so their moment and levels are left out. Its PAW file is pslibrary's, regenerated with an added f projector that was set by agreement with VASP.", "The gap in r²SCAN is usually too narrow, but the 4f levels that are left out, above all Pr's and Tb's, can really lie inside a wide gap, and make the real one narrower still."], "caution": "Some of these results are doubtful; see the notes after them.", "values": {"filled_shells": {"Er 5d": {"electrons_per_atom": 1.1, "centre_eV": -3.32, "lower_mark_eV": -5.6, "upper_mark_eV": -0.8}, "P 3p": {"electrons_per_atom": 1.1, "centre_eV": -5.46, "lower_mark_eV": -9.7, "upper_mark_eV": -1.8}, "O 2p": {"electrons_per_atom": 5.0, "centre_eV": -2.6, "lower_mark_eV": -6.8, "upper_mark_eV": -0.4}}, "shares_within_0.3_eV_of_the_valence_band_top_percent": {"O 2p": 97, "P 3p": 1, "the rest": 2}, "shares_within_0.3_eV_of_the_conduction_band_bottom_percent": {"O 2p": 5, "P 3p": 1, "Er 5d": 1, "the rest": 93}, "shares_of_the_highest_filled_state_percent": {"O 2p": 97, "P 3p": 1, "the rest": 2}, "shares_of_the_lowest_empty_state_percent": {"O 2p": 4, "P 3p": 1, "the rest": 95}}, "structure": {"cell": {"a": 16.163, "b": 7.006, "c": 9.51, "beta": 125.93}, "sites": [["Li", "4e", 0, 0.2075, 0.25], ["Er", "4e", 0, 0.7039, 0.25], ["P", "8f", 0.1368, 0.051, 0.6155], ["P", "8f", 0.1453, 0.352, 0.1933], ["O", "8f", 0.0645, 0.0023, 0.4265], ["O", "8f", 0.0687, 0.4198, 0.2215], ["O", "8f", 0.1122, 0.2156, 0.6838], ["O", "8f", 0.1274, 0.3831, 0.0229], ["O", "8f", 0.1554, 0.1274, 0.2341], ["O", "8f", 0.2454, 0.076, 0.6494]], "relaxed_in": "r²SCAN", "starting_structure": "a calculated one from the Materials Project"}, "ground_state": {"method": "r²SCAN", "program": "our DFT code", "energy_above_hull_meV_per_atom": 0, "magnetic_order_without_4f_moments": "none"}, "notes_on_the_results": {"notes": ["The rest of the states lies in shells that aren't named, such as most elements' outer s, or in no orbital, as between the atoms. At the conduction-band bottom it is so large that the named shells are a poor description. Most metals' empty p shells aren't projected on, so their neighbours' counts and shares take in part of that weight.", "The remaining notes are on the crystal's structure and ground state.", "Learned potentials relaxed some other structures of this formula and put them higher, and DFT didn't calculate them, so one may still be lower."]}, "run_times": {"this_property": ["Our DFT code, r²SCAN single point with density of states (36 atoms, 5×5×5 k-mesh, 10×10×10 k-mesh for the density of states): 4.2 min on 16 vCPUs (AMD EPYC)."]}}